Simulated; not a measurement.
{"formula": "Cs3Tl2Br7", "space_group": "I4/mmm", "property": "electric field gradients and quadrupole couplings", "method": {"name": "r²SCAN+rVV10", "program": "dft", "known_error": "In our tests on 74 crystals, 83 quadrupole couplings of various elements lay typically 10% from the measured ones, and within 25% four times in five, though small ones can be far off."}, "notes": ["The gradients are for atoms at rest. Vzz is the tensor's principal value of largest size. A coupling is the size of eQVzz/h, for the isotope's tabulated quadrupole moment Q (Stone, IAEA, INDC(NDS)-0833, 2021). A site's number counts its element's sites in the structure's order.", "Spin–orbit coupling is left out, which can move the gradients at and beside Tl. In our tests it moved some heavy elements' by next to nothing, and Bi's in Bi₂Se₃ by over half.", "We haven't compared a gradient at Tl with measurement, so the known error doesn't cover it."], "caution": "Some of these results are doubtful; see the notes after them.", "values": {"sites": {"Cs1": {"Vzz_1e21_V_per_m2": 1.36, "asymmetry": 0.0, "isotope": "133Cs", "quadrupole_coupling_size_MHz": 0.113, "highest_NQR_line_MHz": 0.024}, "Cs2": {"Vzz_1e21_V_per_m2": -2.45, "asymmetry": 0.0, "isotope": "133Cs", "quadrupole_coupling_size_MHz": 0.203, "highest_NQR_line_MHz": 0.044}, "Tl": {"Vzz_1e21_V_per_m2": 0.6, "asymmetry": 0.0}, "Br1": {"Vzz_1e21_V_per_m2": 24.8, "asymmetry": 0.0, "Vzz_axis": "along c (towards a neighbouring Tl)", "isotope": "79Br", "quadrupole_coupling_size_MHz": 185, "highest_NQR_line_MHz": 92.7}, "Br2": {"Vzz_1e21_V_per_m2": 15.9, "asymmetry": 0.0, "Vzz_axis": "along c (towards a neighbouring Tl)", "isotope": "79Br", "quadrupole_coupling_size_MHz": 119, "highest_NQR_line_MHz": 59.4}, "Br3": {"Vzz_1e21_V_per_m2": 32.4, "asymmetry": 0.04, "Vzz_axis": "at right angles to c (towards a neighbouring Tl)", "isotope": "79Br", "quadrupole_coupling_size_MHz": 242, "highest_NQR_line_MHz": 121}}}, "structure": {"cell": {"a": 5.686, "c": 29.449}, "sites": [["Cs", "2a", 0, 0, 0], ["Cs", "4e", 0, 0, 0.1806], ["Tl", "4e", 0, 0, 0.3997], ["Br", "2b", 0, 0, 0.5], ["Br", "4e", 0, 0, 0.3009], ["Br", "8g", 0, 0.5, 0.0959]], "relaxed_in": "r²SCAN+rVV10", "starting_structure": "a calculated one from the Alexandria database"}, "ground_state": {"method": "r²SCAN+rVV10", "program": "dft", "energy_above_hull_meV_per_atom": 33, "magnetic_order": "none"}, "notes_on_the_results": {"notes": ["By Löwdin's projections, Br1's p orbital along the axis of Vzz holds 1.62 electrons, and the two across it 1.88 each on average; Br2's p orbital along the axis of Vzz holds 1.69 electrons, and the two across it 1.87 each on average; Br3's p orbital along the axis of Vzz holds 1.56 electrons, and the two across it 1.87 each on average. These counts move charge from anions to cations, so they compare only between sites with like neighbours, and to about 0.03 electron. In our tests such counts followed large changes of a gradient, but not always those of about 10%.", "At Cs1, Cs2 and Tl, a coarser mesh of k-points may change the gradient by up to a quarter, or by 0.04 × 10²¹ V/m² where it is small.", "The remaining notes are on the crystal's structure and ground state.", "In our runs, under 1% of the halogen-rich crystals that began from a measured structure were metals without moments. So the real crystal may distort, split its valences or take moments, and have a gap, though HSE06 seldom opened one in such a metal's own structure."]}, "run_times": {"this_property": ["r²SCAN+rVV10 single point with electric field gradients, 2 runs (12 atoms): 13 s (243 k-points) and 14 s (512 k-points) on 16 vCPUs (AMD EPYC).", "r²SCAN+rVV10 single point (12 atoms, 243 k-points): 17 s on 16 vCPUs (AMD EPYC).", "Together these used 12 vCPU-minutes."]}}